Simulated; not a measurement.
{"formula": "TlCa2AcTe4", "space_group": "P2/m", "property": "band gap", "method": {"name": "HSE06, without phonons or spin–orbit coupling, but for the values that name the coupling", "program": "dft", "known_error": "In our tests on 150 semiconductors to which it gave 1 to 4 eV, HSE06 missed the measured gap by 0.3 eV on average, and was up to about 1 eV too narrow in ionic ones."}, "notes": ["The change that spin–orbit coupling makes to the gap is from HSE06 made self-consistent with it.", "In our tests on 16 gaps under 4 eV, HSE06 with the coupling was 0.2 eV narrower than measured on average, and it can be 1 eV narrower in an ionic crystal.", "Coordinates of k are in the reciprocal axes of the conventional cell."], "structure": {"cell": {"a": 8.031, "b": 4.644, "c": 8.013, "beta": 108.76}, "sites": [["Tl", "1a", 0, 0, 0], ["Ca", "1e", 0.5, 0.5, 0], ["Ca", "1g", 0.5, 0, 0.5], ["Ac", "1f", 0, 0.5, 0.5], ["Te", "2m", 0.2642, 0, 0.7508], ["Te", "2n", 0.2702, 0.5, 0.2633]], "relaxed_in": "r²SCAN+rVV10", "starting_structure": "a calculated one from the Alexandria database"}, "values": {"band_gap_eV": 1.09, "gap_type": "indirect", "valence_top_at": "zone-boundary point k = (0, 0, 0.5)", "conduction_bottom_at": "Γ", "least_direct_gap_eV": 1.68, "least_direct_gap_at": "zone-boundary point k = (0.5, 0, −0.5)", "band_gap_with_spin_orbit_eV": 1.03, "least_direct_gap_with_spin_orbit_eV": 1.64}, "ground_state": {"method": "r²SCAN+rVV10", "program": "dft", "energy_above_hull_meV_per_atom": 50, "band_gap_eV": 0.82, "band_gap_with_spin_orbit_eV": 0.76, "magnetic_order": "none"}, "run_times": {"this_property": ["HSE06 single point with band energies (8 atoms, 54 k-points, bands at 4 k-points): 34 s on 32 vCPUs (Intel Xeon).", "HSE06 single point with band energies (8 atoms, 12 k-points, bands at 1 k-point): 15 s on 16 vCPUs (Intel Xeon).", "HSE06+SOC single point with band energies (8 atoms, 12 k-points, bands at 1 k-point): 5.8 min on 32 vCPUs (Intel Xeon).", "Together these used 3.4 vCPU-hours."]}}